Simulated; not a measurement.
{"formula": "Co2MnSi", "space_group": "P4/mmm", "property": "magnetocrystalline anisotropy and orbital moments", "method": {"name": "r²SCAN with spin–orbit coupling, in the projected form, by second variation, summed by tetrahedra, without the spins' canting", "program": "dft", "known_error": "On 20 ferromagnetic metals in our tests, given their measured structures and orders, it had the measured easy direction for 16 and the anisotropy constant within a factor of two for 10, but another order can reverse its sign. r²SCAN has no unique form for spins that can tilt. On 60 random magnets with small cells, in the DFT code but with smearing, older PAW data and coarser k-meshes, the spin–orbit part in its multicollinear form, which we trust less, differed from the projected form's by a median of 21%, and had the other sign for 6."}, "notes": ["The anisotropy is for 0 K, and includes the dipolar energy. We haven't tested the orbital moments against measurements.", "The remaining notes are on the crystal's structure and ground state.", "r²SCAN puts the magnetic metals Cr, Fe and Co too low in energy beside many of their compounds, so one that has been made can seem unstable, most of all where that element is among its competing phases.", "r²SCAN can give a metal moments that are too large, or that the real one lacks, and can choose the wrong order."], "structure": {"cell": {"a": 3.9, "c": 2.881}, "sites": [["Co", "2e", 0, 0.5, 0.5], ["Mn", "1a", 0, 0, 0], ["Si", "1c", 0.5, 0.5, 0]], "relaxed_in": "r²SCAN", "starting_structure": "a calculated one from the Open Quantum Materials Database"}, "values": {"anisotropy_constant_MJ_per_m3": -0.046, "anisotropy_energy_meV_per_magnetic_atom": -0.0042, "easy_plane_at_right_angles_to": "c", "direction_is_clear_of_the_k_point_error": true, "field_that_turns_it_out_of_the_plane_T": 0.087, "spin_magnetisation_T": 1.33, "orbital_moments_μB": {"spins along c": {"Co": 0.023, "Mn": 0.014}, "spins along a": {"Co": 0.023, "Mn": 0.016}}}, "measured": ["Measured on Co2MnSi (phase not stated): magnetic anisotropy constant 0.009 MJ/m³ (cubic anisotropy, magnitude only, in-plane easy axis [110], (001) epitaxial annealed film, Brillouin light scattering).", "Measured on Co2MnSi (Fm-3m): saturation magnetisation 1.282 T (bulk).", "Measured on Co2MnSi (full Heusler, Fm-3m): saturation magnetisation 1.27 T."], "ground_state": {"method": "r²SCAN", "program": "dft", "energy_above_hull_meV_per_atom": 77, "magnetic_order": "ferromagnetic"}, "notes_on_the_results": {"notes": ["Spin–orbit coupling is added to the collinear state by second variation. In r²SCAN the spin moments within atomic spheres are Co 1.09, Mn 3.09, Si −0.08 μB. The magnetic atoms are taken to be those of Co and Mn.", "The spins lie in the plane at right angles to c. Along c they cost 0.0042 meV per magnetic atom more, so K = −0.046 MJ/m³, to within about 0.007 from the k-points and how they are summed.", "In meV per magnetic atom, the energy along a less that along c is made of −0.0195 from spin–orbit coupling in second variation with smearing, −0.0006 from removing the smearing and +0.0159 from the dipolar fields between the atoms (without a sample's shape). Half the change in each element's spin–orbit energy is Co −0.0336, Mn +0.0147, Si −0.0006. That splits what two elements cause together equally between them, and would add up to the first part if second order were exact.", "Orbital moments are means over a site's atoms, projected on orthogonalised (Löwdin) atomic orbitals, in second variation, and positive where parallel to the atom's spin.", "As a magnet it has no easy axis, and so no magnetic hardness.", "The dipolar part is summed over the spin density of the run without spin–orbit coupling. It leaves out each atom's field on itself, taking an atom to be all the points that lie nearest to it. With touching spheres as the atoms, it would be +0.0153 meV per magnetic atom, in place of +0.0159.", "In its projected form, r²SCAN sees the spin density only along the direction that is being tested, so a tilt of the spins away from that direction has no exchange field. Symmetry lets the spins cant when they lie along some of these directions. The projected form leaves out the energy of that canting, which can exceed the whole anisotropy, and reverse its sign.", "The finest k-mesh has 8,192 points. The directions' energies are summed on it by tetrahedra, which have no smearing but converge more slowly with the k-mesh. The density, the spin and orbital moments and the elements' shares have a Gaussian smearing of 0.1 eV. The PAW data and the cutoff, of 561 eV, are the defaults of the DFT code.", "The remaining notes are on the crystal's structure and ground state.", "The crystal lies 77 meV per atom above another structure of this formula, one from the Materials Project in space group Fm-3m."]}, "run_times": {"this_property": ["r²SCAN single point (4 atoms, 1,024 k-points, spin-polarised): 10 s on 4 vCPUs (Intel Xeon).", "NumPy and SciPy, dipolar sum over the spin density: 1 s on 4 vCPUs (Intel Xeon).", "r²SCAN single point with force-theorem magnetic anisotropy, continued from the converged state (4 atoms, 1,024 k-points, 8,192-point k-mesh for the non-self-consistent bands, spin-polarised): 79 s on 4 vCPUs (Intel Xeon).", "Together these used 6.0 vCPU-minutes."]}}